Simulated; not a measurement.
{"formula": "Au3GeBi2", "space_group": "Imm2", "property": "electric field gradients and quadrupole couplings", "method": {"name": "r²SCAN", "program": "dft", "known_error": "These runs use's own PAW data, which differ from the ground state's."}, "notes": ["Spin–orbit coupling is left out, which can move the gradients at and beside Au and Bi. In our tests it moved some heavy elements' by next to nothing, and Bi's in Bi₂Se₃ by over half."], "caution": "Some of these results are doubtful; see the notes after them.", "structure": {"cell": {"a": 4.028, "b": 15.812, "c": 4.271}, "sites": [["Au", "2a", 0, 0, 0], ["Au", "4d", 0, 0.3708, 0.258], ["Ge", "2b", 0, 0.5, 0.8846], ["Bi", "4d", 0, 0.1791, 0.2739]], "relaxed_in": "r²SCAN", "starting_structure": "a calculated one from the Alexandria database"}, "values": {"sites": {"Au1": {"Vzz_1e21_V_per_m2": 7.51, "asymmetry": 0.85, "isotope": "197Au", "quadrupole_coupling_size_MHz": 99.3, "highest_NQR_line_MHz": 55.3}, "Au2": {"Vzz_1e21_V_per_m2": -8.18, "asymmetry": 0.09, "isotope": "197Au", "quadrupole_coupling_size_MHz": 108, "highest_NQR_line_MHz": 54.2}, "Ge": {"Vzz_1e21_V_per_m2": -0.91, "asymmetry": 0.97, "isotope": "73Ge", "quadrupole_coupling_size_MHz": 4.29, "highest_NQR_line_MHz": 0.658}, "Bi": {"Vzz_1e21_V_per_m2": 13.4, "asymmetry": 0.06, "Vzz_axis": "along b (towards a neighbouring Au)", "isotope": "209Bi", "quadrupole_coupling_size_MHz": 136, "highest_NQR_line_MHz": 22.7}}}, "ground_state": {"method": "r²SCAN", "program": "dft", "energy_above_hull_meV_per_atom": 87, "magnetic_order": "none"}, "notes_on_the_results": {"notes": ["The gradients are for atoms at rest. Vzz is the tensor's principal value of largest size. A coupling is the size of eQVzz/h, for the isotope's tabulated quadrupole moment Q (Stone, IAEA, INDC(NDS)-0833, 2021, and for Bi arXiv:2503.19488). A site's number counts its element's sites in the structure's order.", "Among the atoms of Bi, Vzz lies along 2 different directions.", "By Löwdin's projections in the DFT code, Bi's p orbital along the axis of Vzz holds 1.00 electrons, and the two across it 1.07 each on average. These counts move charge from anions to cations, so they compare only between sites with like neighbours, and to about 0.03 electron. In our tests an imbalance of under 0.2 electron followed the gradient poorly.", "The gradient at Au1 and Au2 is less sure than the known error says. Those of linear gold(I) were 11 to 38% too small, and those of square-planar gold(III) up to 1.9 mm/s off, most of all where the measured one is near zero.", "At Au1, Au2 and Ge, a coarser mesh of k-points may change the gradient by up to a quarter, or by 0.04 × 10²¹ V/m² where it is small.", "Where the asymmetry is near 1, Vzz's sign and axis say little."]}, "run_times": {"this_property": ["r²SCAN single point with electric field gradients (6 atoms, 3,087 k-points): 3.4 min on 4 vCPUs (Intel Xeon).", "r²SCAN single point with electric field gradients on a coarser k-mesh as a check (6 atoms, 1,600 k-points): 78 s on 4 vCPUs (Intel Xeon).", "r²SCAN single point (6 atoms, 720 k-points): 60 s on 4 vCPUs (AMD EPYC).", "Together these used 23 vCPU-minutes."]}}